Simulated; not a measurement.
{"formula": "Sc3Ir4Si4", "space_group": "Immm", "property": "relaxed structure and formation energy", "method": {"name": "r²SCAN", "program": "dft", "known_error": "On alloys and other crystals with few anions or none in our tests, it missed measured formation enthalpies by 0.05 eV per atom and volumes by 1.5% on average. Its competing phases and elements may have used any of our builds. Put on one zero, their energies agreed within 0.13 meV per atom in nine of ten, but about one magnetic run in fifty ended in another state."}, "notes": ["A learned potential took the relaxation's first steps, and DFT finished it. No distortion of lower symmetry was looked for, except any that an order of spins or orbitals brings, so the crystal may be unstable against one.", "The values with spin–orbit coupling rest on a further run, with no atom moved. All the others leave it out.", "The hull is built from a list of measured and predicted phases of these elements, in the same method. Most of those were relaxed by a learned potential and then loosely by DFT, which in a few left the potential's cell as it was.", "In our tests the cohesive energies of 22 transition metals missed by 0.4 eV per atom on average, and a compound carries its elements' errors in proportion.", "The states at the Fermi level are averaged over about 0.1 eV.", "A label such as Sc1 counts that element's sites, in the structure's order.", "The formation energy is relative to hcp Sc (ferromagnetic in r²SCAN, unlike the real metal; the moments lower that metal by about 40 meV per Sc atom), fcc Ir and diamond Si.", "Our list of phases has no other structure of this formula, so none was compared."], "structure": {"cell": {"a": 3.869, "b": 6.923, "c": 12.854}, "sites": [["Sc", "2a", 0, 0, 0], ["Sc", "4j", 0.5, 0, 0.3756], ["Ir", "8l", 0, 0.3005, 0.3292], ["Si", "4h", 0, 0.1802, 0.5], ["Si", "4i", 0, 0, 0.2219]], "relaxed_in": "r²SCAN", "before_relaxation": {"source": "a calculated one from the Alexandria database", "space_group": "Immm", "cell": {"a": 3.875, "b": 6.973, "c": 12.934}, "sites": [["Sc", "2a", 0, 0, 0], ["Sc", "4j", 0.5, 0, 0.3763], ["Ir", "8l", 0, 0.3008, 0.3293], ["Si", "4h", 0, 0.1799, 0.5], ["Si", "4i", 0, 0, 0.2223]]}}, "values": {"formation_energy_eV_per_atom": -1.072, "energy_above_hull_meV_per_atom": 82, "cohesive_energy_eV_per_atom": 6.46, "band_gap_eV": 0.0, "states_at_fermi_level_per_eV_per_atom": 0.36, "unenhanced_sommerfeld_coefficient_mJ_per_K2_per_mol_of_atoms": 0.85, "density_g_per_cm3": 9.8, "volume_Å3_per_atom": 15.65, "magnetic_order": "none", "formation_energy_with_spin_orbit_eV_per_atom": -1.062, "band_gap_with_spin_orbit_eV": 0.0, "states_at_fermi_level_with_spin_orbit_per_eV_per_atom": 0.37, "dimensions_of_bonding": 3, "is_polar": false, "nearest_neighbours_Å": {"Ir–Si": 2.35, "Sc–Si": 2.76}, "neighbours": {"Sc1": "6 Si (2 at 2.85 and 4 at 2.94 Å) and 8 Ir at 3.24 Å", "Sc2": "6 Si (2 at 2.76 and 4 at 2.80 Å), 6 Ir (4 at 2.90 and 2 at 2.97 Å) and 1 Sc at 3.20 Å", "Ir": "4 Si (1 at 2.35, 2 at 2.47 and 1 at 2.50 Å), 3 Ir (1 at 2.76 and 2 at 2.89 Å) and 5 Sc (2 at 2.90, 1 at 2.97 and 2 at 3.24 Å)", "Si1": "2 Ir at 2.35 Å, 1 Si at 2.49 Å and 6 Sc (4 at 2.80 and 2 at 2.94 Å)", "Si2": "6 Ir (4 at 2.47 and 2 at 2.50 Å) and 3 Sc (2 at 2.76 and 1 at 2.85 Å)"}, "lowest_mixture_of_other_formulas": [{"formula": "ScIrSi", "space_group": "Pnma", "share_of_atoms": 0.545, "formation_energy_eV_per_atom": -1.234, "structure_is_from": "the Materials Project"}, {"formula": "ScIr2Si2", "space_group": "I4/mmm", "share_of_atoms": 0.455, "formation_energy_eV_per_atom": -1.058, "structure_is_by_analogy": true}], "energy_above_that_mixture_meV_per_atom": 82}, "notes_on_the_results": {"notes": ["No lower state came from starting with parallel spins."]}, "run_times": {"relaxation_and_ground_state": ["The learned potential PET-MAD, first guess at the structure, which DFT may not use (11 atoms): 14 s on 4 vCPUs (AMD EPYC).", "r²SCAN single point, 5 runs (11 atoms): from 10 s (48 k-points, spin-polarised) to 23 s (540 k-points) on 4 vCPUs (AMD EPYC), summing to 73 s.", "r²SCAN relaxation (11 atoms, 240 k-points, 6 steps): 10 s on 16 vCPUs (AMD EPYC).", "r²SCAN single point with band energies (11 atoms, 240 k-points, bands at 210 k-points): 11 s on 16 vCPUs (AMD EPYC).", "r²SCAN single point with density of states (11 atoms, 135 k-points, 1,080-point k-mesh for the density of states): 12 s on 16 vCPUs (AMD EPYC).", "r²SCAN+SOC single point with density of states (11 atoms, 135 k-points, 1,080-point k-mesh for the density of states): 27 s on 16 vCPUs (AMD EPYC).", "Together these used 22 vCPU-minutes."]}}